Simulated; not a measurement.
{"formula": "BiCd2O2(AsO4)", "space_group": "Cmc2_1", "property": "band gap under pressure", "method": {"name": "r²SCAN, from cells of slightly less and more volume with the shape and atoms relaxed, at 0 K", "program": "dft", "known_error": "In our tests of r²SCAN on nine mostly stiff crystals without moments, the gap's dE/d ln V was on average 1.0 eV from the measured one and its dE/dP 7 meV per GPa, though a soft crystal's error per GPa can be many times that."}, "notes": ["The slopes leave out spin–orbit coupling, which can change them."], "structure": {"cell": {"a": 8.658, "b": 11.981, "c": 5.462}, "sites": [["Bi", "4a", 0, 0.0943, 0], ["Cd", "8b", 0.1961, 0.3961, 0.0049], ["As", "4a", 0, 0.3172, 0.5444], ["O", "4a", 0, 0.3212, 0.2327], ["O", "4a", 0, 0.444, 0.6856], ["O", "8b", 0.1544, 0.0021, 0.2596], ["O", "8b", 0.1609, 0.2537, 0.6526]], "relaxed_in": "r²SCAN", "starting_structure": "a calculated one from the Materials Project"}, "values": {"gap_slope_with_pressure_meV_per_GPa": null, "gap_slope_with_log_volume_eV": null, "least_direct_gap_slope_with_log_volume_eV": null, "hydrostatic_bulk_modulus_GPa": null}, "ground_state": {"method": "r²SCAN", "program": "dft", "energy_above_hull_meV_per_atom": 0, "band_gap_eV": 2.83, "band_gap_with_spin_orbit_eV": 2.86, "magnetic_order": "none"}, "notes_on_the_results": {"notes": ["Under pressure the structure rearranges, with atoms moving by up to 0.14 Å, so the numbers that follow may be far off, and don't count as results. With 2% less and more volume (steps of 0.02 in ln V), and the shape and atoms relaxed, the pressure changes by +1.30 and −1.11 GPa, which is a bulk modulus of 60.3 GPa. Each 1% of volume changes a by 0.25%, b by 0.73% and c by 0.02%. The r²SCAN gap changes by −61 meV when squeezed and by +39 meV when stretched. Those make no single slope. The squeezed side alone gives a dE/d ln V of 3.05 eV and the stretched side 1.96, and neither counts as a result. The least direct gap changes by −19 meV when squeezed and by +14 meV when stretched, so its dE/d ln V is 0.82 eV and its dE/dP is −13.7 meV per GPa.", "The remaining notes are on the crystal's structure and ground state.", "Without spin–orbit coupling, a wide gap in r²SCAN of an oxide of Bi is typically within about 10% of the measured edge of absorption."]}, "run_times": {"this_property": ["r²SCAN relaxation in a fixed cell, 8 runs (20 atoms, 175 k-points): from 22 s (2 steps) to 55 s (5 steps) on 16 vCPUs, summing to 4.6 min.", "r²SCAN single point with band energies, 3 runs (20 atoms, bands at 41 k-points): from 12 s (48 k-points) to 13 s (45 k-points) on 16 vCPUs (AMD EPYC), summing to 37 s.", "Together these used 84 vCPU-minutes."]}}